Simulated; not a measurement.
{"material": "Nb(110) on TiC(110) (rock salt structure)", "family": "metal films on conducting carbides and nitrides", "design": {"metal": "Nb(110)", "substrate": "TiC(110)"}, "interface": "Nb(110) on TiC(110) (rock salt structure)", "metal_structure": "bcc", "model": "A clean film on a clean face, at 0 K. It is strained to a common cell with at least six of its atoms to a layer, and never to a smaller one or a multiple of that, even where the two lattices match, so it usually meets the face at many different sites. The work of adhesion is the work to part them, or twice the metal's surface energy if that is less. The contact angle follows from it by the Young–Dupré equation.", "method": "r²SCAN+rVV10 with PAW, in the DFT code. The learned potential PET-MAD searched for the face's reconstruction and the film's placing, and DFT relaxed the lowest that it found, with the ceramic's lower half held and the film's outer layers rigid. There is no dipole correction. The film was laid on two reconstructions. The first is from a search of the face's smallest cell, and the second is the lowest that fits this cell from further searches, of larger cells too. The work is counted from the more stable interface, which is the first, to the lower of the two bare slabs and of the two free films. The structures, the distances and the work before the sides relax are that interface's. The ceramic's surface energy is that of the lowest reconstruction that PET-MAD found in short searches of the face's smallest cell and of larger ones, by r²SCAN+rVV10, with its own PAW datasets and a smooth cutoff centred on 390 eV. It was relaxed on the slab's top, and the underside's share was taken off, so that the value is for a slab with it on both faces. A longer search might lower it. Each material's crystal, the ceramic's surface energy and the metal's were calculated once beforehand, and aren't among this design's timed runs. The crystals are from the DFT code, and a surface energy whose method isn't given above is from the DFT code.", "check_against_measurements": {"summary": "The work of adhesion was compared with published wetting, mostly read at second hand (Samsonov 1980, Xiao 1996, Nicholas 1998, Frage 2002, and others). Nearly all is of liquid drops, whose works were divided by 0.78, the median ratio of the liquids' measured tensions to the calculated surface energies. Only six pairs on these crystals were scored, too few for a verdict. Changes between Ag, Cu, Co and Ni on TiN were 0.89 J/m² off, against 1.68 for predicting none. The one change of substrate was 2.7 J/m² off, against a single doubtful angle for Co on ZrN, so the least change is supported only for a change of metal. On TiN and TiC, Ag, Cu, Co and Sn came out 0.5 to 1.2 J/m² too high. Pairs that reacted in the laboratory or were disputed were left out, though some are allowed here, such as Co on TiC. The angle was not scored, and the height is unchecked. Those six are all on the rock salt structure. Two that were found later, Cu on Mo₂C and Ag on Ti₂SnC, were missed by 0.1 and 0.2 J/m². The second was calculated to wet fully, so its value is just twice silver's surface energy. The other structures are unchecked, as are films of Sb, Bi and compounds.", "properties": {"work of adhesion": {"bar": "missed, with an error in a change of 1.30 J/m² where at most 0.45 was allowed, on 4 independent changes where 8 were needed", "least_change_taken_as_resolved": "1.5 J/m²"}}}, "caution": "Some of these results are doubtful; see the notes after them.", "work_of_adhesion_J_per_m2": 4.57, "work_to_part_J_per_m2": 4.57, "work_to_part_before_sides_relax_J_per_m2": 6.8, "work_to_part_by_PET_MAD_J_per_m2": null, "given_back_as_sides_relax_J_per_m2": null, "contact_angle_degrees": 32, "metal_surface_energy_J_per_m2": 2.48, "ceramic_surface_energy_mean_of_both_faces_J_per_m2": 3.45, "first_layer_above_highest_ceramic_atom_angstrom": 1.23, "first_layer_to_nearest_ceramic_atom": {"Nb–C": {"least_angstrom": 2.15, "mean_angstrom": 2.42, "film_atoms": 7, "film_atoms_near_the_least": 6, "near_means_within_angstrom": 0.35}, "Nb–Ti": {"least_angstrom": 2.64, "mean_angstrom": 2.83, "film_atoms": 7, "film_atoms_near_the_least": 6, "near_means_within_angstrom": 0.35}}, "in_the_top_angstrom_of_a_cell_of_the_bare_face": "1 C and 1 Ti, for the reconstruction under the film", "area_angstrom2": 52.8, "film_principal_strains": [0.0391, -0.0546], "angle_as_laid_between_film_shortest_in_plane_bond_and_face_shortest_repeat_degrees": 25.2, "k_mesh": [5, 3, 1], "structure_relaxed_by_PET_MAD": {"cell_angstrom": [[3.055, 4.321, 0.0], [-9.166, 4.321, 0.0], [0.0, 0.0, 27.872]], "elements": ["C", "C", "C", "C", "Ti", "Ti", "Ti", "Ti", "C", "C", "C", "C", "Ti", "Ti", "Ti", "Ti", "C", "C", "C", "C", "Ti", "Ti", "Ti", "Ti", "C", "C", "C", "C", "Ti", "Ti", "Ti", "Ti", "C", "C", "C", "C", "Ti", "Ti", "Ti", "Ti", "C", "C", "C", "C", "Ti", "Ti", "Ti", "Ti", "Nb", "Nb", "Nb", "Nb", "Nb", "Nb", "Nb", "Nb", "Nb", "Nb", "Nb", "Nb", "Nb", "Nb", "Nb", "Nb", "Nb", "Nb", "Nb", "Nb", "Nb", "Nb", "Nb", "Nb", "Nb", "Nb", "Nb", "Nb"], "positions_angstrom": [[-6.112, 6.483, 5.5], [-3.056, 6.483, 5.5], [-0.001, 2.162, 5.5], [-3.056, 2.162, 5.5], [-6.11, 4.32, 5.62], [-3.055, 4.32, 5.62], [-6.11, 8.641, 5.62], [0.001, 4.32, 5.62], [-4.583, 4.321, 6.951], [-1.527, 4.321, 6.951], [-7.638, 4.321, 6.951], [1.528, 4.321, 6.951], [-4.583, 6.481, 6.975], [-4.583, 2.16, 6.975], [1.527, 2.16, 6.975], [-1.528, 2.16, 6.975], [-6.111, 6.481, 8.559], [-3.055, 6.481, 8.559], [0.0, 2.16, 8.559], [-3.055, 2.16, 8.559], [-6.111, 4.321, 8.559], [-3.055, 4.321, 8.559], [0.0, 0.0, 8.559], [0.0, 4.321, 8.559], [-4.582, 4.32, 10.118], [-1.537, 4.329, 10.09], [-7.628, 4.31, 10.09], [1.528, 4.32, 10.059], [-4.585, 6.457, 10.056], [-4.58, 2.186, 10.057], [1.525, 2.162, 10.036], [-1.524, 2.161, 10.036], [-6.137, 6.448, 11.64], [-3.054, 6.48, 11.656], [0.0, 2.16, 11.589], [-3.027, 2.192, 11.643], [-6.189, 4.317, 11.628], [-2.978, 4.323, 11.627], [-0.029, -0.019, 11.631], [0.028, 4.34, 11.635], [-4.586, 4.32, 13.876], [-1.451, 4.355, 13.177], [-7.716, 4.285, 13.173], [1.528, 4.32, 13.168], [-4.603, 6.5, 12.994], [-4.564, 2.141, 12.996], [-7.707, 6.466, 12.99], [-1.456, 2.174, 12.991], [-1.829, 7.067, 15.534], [-3.599, 9.086, 15.001], [-6.11, 10.797, 15.634], [-8.617, 12.516, 15.014], [-1.232, 10.221, 15.535], [-6.213, 8.21, 14.719], [-9.066, 9.077, 14.723], [-2.016, 5.449, 17.733], [-4.121, 7.51, 17.725], [-6.319, 9.227, 17.679], [-8.553, 11.011, 17.594], [-1.539, 8.639, 17.716], [-3.691, 10.585, 17.59], [-5.942, 12.367, 17.674], [-1.761, 7.092, 20.042], [-3.943, 8.944, 20.042], [-6.126, 10.796, 20.042], [-8.308, 12.648, 20.042], [-1.324, 10.179, 20.042], [-6.562, 7.71, 20.042], [-8.744, 9.562, 20.042], [-1.979, 5.549, 22.372], [-4.162, 7.401, 22.372], [-6.344, 9.253, 22.372], [-8.526, 11.105, 22.372], [-1.543, 8.636, 22.372], [-3.725, 10.488, 22.372], [-5.907, 12.339, 22.372]]}, "structure_relaxed_by_DFT": {"cell_angstrom": [[3.055, 4.321, 0.0], [-9.166, 4.321, 0.0], [0.0, 0.0, 27.872]], "elements": ["C", "C", "C", "C", "Ti", "Ti", "Ti", "Ti", "C", "C", "C", "C", "Ti", "Ti", "Ti", "Ti", "C", "C", "C", "C", "Ti", "Ti", "Ti", "Ti", "C", "C", "C", "C", "Ti", "Ti", "Ti", "Ti", "C", "C", "C", "C", "Ti", "Ti", "Ti", "Ti", "C", "C", "C", "C", "Ti", "Ti", "Ti", "Ti", "Nb", "Nb", "Nb", "Nb", "Nb", "Nb", "Nb", "Nb", "Nb", "Nb", "Nb", "Nb", "Nb", "Nb", "Nb", "Nb", "Nb", "Nb", "Nb", "Nb", "Nb", "Nb", "Nb", "Nb", "Nb", "Nb", "Nb", "Nb"], "positions_angstrom": [[-6.112, 6.483, 5.5], [-3.056, 6.483, 5.5], [-0.001, 2.162, 5.5], [-3.056, 2.162, 5.5], [-6.11, 4.32, 5.62], [-3.055, 4.32, 5.62], [-6.11, 8.641, 5.62], [0.001, 4.32, 5.62], [-4.583, 4.321, 6.951], [-1.527, 4.321, 6.951], [-7.638, 4.321, 6.951], [1.528, 4.321, 6.951], [-4.583, 6.481, 6.975], [-4.583, 2.16, 6.975], [1.527, 2.16, 6.975], [-1.528, 2.16, 6.975], [-6.111, 6.481, 8.559], [-3.055, 6.481, 8.559], [0.0, 2.16, 8.559], [-3.055, 2.16, 8.559], [-6.111, 4.321, 8.559], [-3.055, 4.321, 8.559], [0.0, 0.0, 8.559], [0.0, 4.321, 8.559], [-4.583, 4.321, 10.089], [-1.532, 4.329, 10.064], [-7.634, 4.312, 10.064], [1.527, 4.321, 10.043], [-4.592, 6.458, 10.03], [-4.575, 2.184, 10.03], [1.52, 2.162, 10.015], [-1.521, 2.158, 10.015], [-6.134, 6.442, 11.623], [-3.056, 6.481, 11.639], [-0.001, 2.16, 11.577], [-3.033, 2.198, 11.623], [-6.198, 4.322, 11.568], [-2.969, 4.319, 11.568], [-0.021, -0.02, 11.576], [0.019, 4.34, 11.576], [-4.585, 4.32, 13.931], [-1.463, 4.358, 13.14], [-7.706, 4.283, 13.14], [1.526, 4.32, 13.154], [-4.593, 6.487, 12.982], [-4.574, 2.154, 12.982], [-7.712, 6.463, 12.982], [-1.457, 2.178, 12.982], [-1.812, 7.051, 15.543], [-3.608, 9.097, 15.04], [-6.114, 10.801, 15.625], [-8.618, 12.504, 15.041], [-1.25, 10.23, 15.543], [-6.179, 8.219, 14.678], [-9.102, 9.064, 14.678], [-2.024, 5.454, 17.729], [-4.097, 7.505, 17.729], [-6.303, 9.211, 17.664], [-8.541, 10.991, 17.549], [-1.533, 8.64, 17.726], [-3.69, 10.611, 17.549], [-5.929, 12.39, 17.665], [-1.752, 7.097, 20.008], [-3.934, 8.949, 20.008], [-6.117, 10.8, 20.008], [-8.299, 12.652, 20.008], [-1.316, 10.183, 20.008], [-6.553, 7.714, 20.008], [-8.736, 9.566, 20.008], [-1.97, 5.554, 22.338], [-4.152, 7.405, 22.338], [-6.335, 9.257, 22.338], [-8.517, 11.109, 22.338], [-1.534, 8.64, 22.338], [-3.716, 10.492, 22.338], [-5.898, 12.344, 22.338]]}, "notes_on_the_results": {"warnings": ["The ceramic's top, from which the height is taken, is at its highest C, and 0.86 Å above the bare face's. Of the atoms in its outer 1 Å, 1 of 4 C has risen by 0.86 Å. The rest have kept their heights within 0.1 Å.", "The film lies on a reconstruction that, when bare, is 0.63 J/m² above the other. The work to part assumes that the face has time to rebuild as it's bared, and would be 5.20 J/m² if it hadn't. A film that is laid cold may stay on the lower reconstruction, where it takes 4.14 J/m² to part.", "The lowest reconstruction that was found lies 0.08 J/m² below the bare slab to which the work to part is counted, but doesn't fit this cell. So the work may be up to that much too high. The searches were short, so there may be lower ones."], "why_null": "work_to_part_by_PET_MAD_J_per_m2 and given_back_as_sides_relax_J_per_m2 weren't calculated for the slabs that give the work to part."}, "run_times": ["search of a film's placings with PET-MAD (76 atoms): 47 s on 16 vCPUs (Intel Xeon).", "r²SCAN+rVV10 relaxation of a slab, 5 runs (28 to 76 atoms): 33 to 456 s each on 16 vCPUs (AMD EPYC, Intel Xeon).", "r²SCAN+rVV10 single point of a bare slab, 2 runs (48 atoms): 17 to 23 s each on 16 vCPUs (AMD EPYC, Intel Xeon).", "r²SCAN+rVV10 single point of a bare film in the DFT code, 2 runs (28 atoms): 15 to 22 s each on 16 vCPUs (AMD EPYC, Intel Xeon).", "r²SCAN+rVV10 single point of a joined cell, 2 runs (76 atoms): 30 to 35 s each on 16 vCPUs (AMD EPYC).", "search of a film's placings with PET-MAD (76 atoms): 70 s on 16 vCPUs (Intel Xeon).", "r²SCAN+rVV10 relaxation of a joined cell (76 atoms): 123 s on 16 vCPUs (AMD EPYC).", "r²SCAN+rVV10 relaxation of a bare slab, 2 runs (48 atoms): 27 to 175 s each on 16 vCPUs (AMD EPYC).", "r²SCAN+rVV10 relaxation of a bare film in the DFT code, 2 runs (28 atoms): 29 to 102 s each on 16 vCPUs (AMD EPYC)."]}